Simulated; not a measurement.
{"formula": "LaZn", "space_group": "Cmcm", "property": "relaxed structure and formation energy", "method": {"name": "r²SCAN", "program": "dft", "known_error": "On alloys and other crystals with few anions or none in our tests, it missed measured formation enthalpies by 0.05 eV per atom and volumes by 1.5% on average. Its competing phases and elements may have used any of our builds. Put on one zero, their energies agreed within 0.13 meV per atom in nine of ten, but about one magnetic run in fifty ended in another state."}, "notes": ["The hull is built from a list of measured and predicted phases of these elements, in the same method. Most of those were relaxed by a learned potential and then loosely by DFT, which in a few left the potential's cell as it was.", "The states at the Fermi level are averaged over about 0.1 eV.", "The formation energy is relative to double hcp La and hcp Zn."], "caution": "Some of these results are doubtful; see the notes after them.", "structure": {"cell": {"a": 3.829, "b": 12.353, "c": 4.553}, "sites": [["La", "4c", 0, 0.1508, 0.25], ["Zn", "4c", 0, 0.4405, 0.25]], "relaxed_in": "r²SCAN", "before_relaxation": {"source": "a calculated one from the Alexandria database", "space_group": "Cmcm", "cell": {"a": 3.748, "b": 12.385, "c": 4.613}, "sites": [["La", "4c", 0, 0.1526, 0.25], ["Zn", "4c", 0, 0.4388, 0.25]]}}, "values": {"formation_energy_eV_per_atom": -0.288, "energy_above_hull_meV_per_atom": 41, "cohesive_energy_eV_per_atom": 2.99, "band_gap_eV": 0.0, "states_at_fermi_level_per_eV_per_atom": 0.93, "unenhanced_sommerfeld_coefficient_mJ_per_K2_per_mol_of_atoms": 2.2, "density_g_per_cm3": 6.3, "volume_Å3_per_atom": 26.92, "magnetic_order": "ferromagnetic", "kind_of_order_is_decided_in_this_method": false, "net_moment_μB_per_formula_unit": 0.26, "dimensions_of_bonding": 3, "is_polar": false, "nearest_neighbours_Å": {"Zn–Zn": 2.71, "La–Zn": 3.18}, "neighbours": {"La": "7 Zn (4 at 3.18, 2 at 3.23 and 1 at 3.58 Å) and 6 La (2 at 3.83 and 4 at 3.85 Å)", "Zn": "2 Zn at 2.71 Å (114° apart) and 7 La (4 at 3.18, 2 at 3.23 and 1 at 3.58 Å)"}, "lowest_mixture_of_other_formulas": [{"formula": "LaZn2", "space_group": "Imma", "share_of_atoms": 0.5, "formation_energy_eV_per_atom": -0.4, "structure_is_from": "the Materials Project"}, {"formula": "La2Zn", "space_group": "I4/mmm", "share_of_atoms": 0.5, "formation_energy_eV_per_atom": -0.242, "structure_is_by_analogy": true}], "energy_above_that_mixture_meV_per_atom": 33}, "measured": ["Measured on LaZn (B2, Pm-3m): band gap 0 eV (a metal, no gap).", "Measured on LaZn (Pm-3m): formation enthalpy -59.99 kJ/mol (powder, 298 K, solution calorimetry in liquid tin).", "Measured on LaZn (Pm-3m): formation enthalpy -59.99 kJ/mol, or -0.3109 eV/atom (powder, 298 K, solution calorimetry in liquid tin).", "Measured on LaZn (Pm-3m): formation enthalpy -60 kJ/mol (give or take 0.053, at 298 K, by solution calorimetry in tin).", "Measured on LaZn (Pm-3m): volume 26.37 Å³/atom (diffraction)."], "notes_on_the_results": {"notes": ["DFT reaches this structure both by itself and after a learned potential has taken the relaxation's first steps. No distortion of lower symmetry was looked for, except any that an order of spins or orbitals brings, so the crystal may be unstable against one.", "The crystal lies 41 meV per atom above another structure of this formula, a measured one (COD 9008827) in space group Pm-3m. That structure has a formation energy of −0.329 eV per atom and 26.5 Å³ per atom, and is listed with 2 atoms in its primitive cell. On its own mesh of k-points, that structure's gap is zero in r²SCAN.", "The magnetic order is undecided, since the lowest states are too close to rank with confidence. DFT often gives a metal weak moments that the real one lacks, so this one's may not be real."]}, "run_times": {"relaxation_and_ground_state": ["The learned potential PET-MAD, first guess at the structure, which DFT may not use (4 atoms): 13 s on 4 vCPUs (Intel Xeon).", "r²SCAN single point, 18 runs: from 9 s (4 atoms, 384 k-points, light settings) to 40 s (4 atoms, 384 k-points, spin-polarised, light settings) on 4 vCPUs (Intel Xeon), summing to 5.9 min.", "r²SCAN single point, 4 runs (8 atoms, 192 k-points, spin-polarised, light settings): 13 to 30 s each on 16 vCPUs (Intel Xeon), summing to 78 s.", "r²SCAN relaxation, 4 runs (4 atoms): from 17 s (320 k-points, 4 steps) to 36 s (144 k-points, spin-polarised, 6 steps) on 4 vCPUs (Intel Xeon), summing to 1.8 min.", "r²SCAN relaxation, 6 runs (4 atoms): from 8 s (1,944 k-points, 5 steps) to 1.9 min (1,944 k-points, spin-polarised, 6 steps) on 16 vCPUs, summing to 4.2 min.", "r²SCAN single point with band energies (4 atoms, 1,944 k-points, bands at 318 k-points, spin-polarised): 19 s on 16 vCPUs (AMD EPYC).", "Together these used 2.1 vCPU-hours."]}}